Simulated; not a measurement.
{"formula": "VW5Ir6", "space_group": "Immm", "property": "orbital make-up of the electronic states", "method": {"name": "r²SCAN, with Löwdin's projections of the states", "program": "our DFT code", "known_error": "In our tests on 61 crystals, our DFT code and VASP agreed within 0.05 eV on a centre and 1 point on a share nine times in ten, but another choice of orbitals often changes a share by 10 to 60% of itself, and typically moves a centre by 0.1 eV, or by 0.3 for an early metal's d and 0.7 for a metal's p."}, "notes": ["Our DFT code projects the states on free atoms' orbitals, made orthogonal by Löwdin's method, and our own script averages over energy, so counts and shares are approximate.", "A shell's centre is the mean energy of the middle 80% of its filled states, over all its element's atoms, and its marks are the means around their 10% and 90% points. Its count includes its share of the bonds, so a formally empty shell has one too.", "Energies are from the Fermi level, and states are counted down to −12 eV, or −17 for V 3d and W 5d. A shell may have gaps between its marks, so its centre is a mean and needn't be a level. Weight in a distant band can pull a mark far out, and the centre too.", "Densities of states are of both spins, and are converged to about 5%, except beside narrow peaks and in dips. Those at the Fermi level are averaged over about 0.1 eV, so beside a steep edge they take in its tail.", "The rest of the states lies in shells that aren't named, such as most elements' outer s, or in no orbital, as between the atoms. Most metals' empty p shells aren't projected on, so their neighbours' counts and shares take in part of that weight.", "These states are calculated without spin–orbit coupling, which would split Ir 5d and W 5d."], "structure": {"cell": {"a": 3.896, "b": 7.748, "c": 11.683}, "sites": [["V", "2a", 0, 0, 0], ["W", "2d", 0.5, 0, 0.5], ["W", "4i", 0, 0, 0.332], ["W", "4j", 0.5, 0, 0.165], ["Ir", "4h", 0, 0.2521, 0.5], ["Ir", "8l", 0, 0.2492, 0.1663]], "relaxed_in": "r²SCAN", "starting_structure": "a calculated one from the Alexandria database"}, "values": {"filled_shells": {"V 3d": {"electrons_per_atom": 3.9, "centre_eV": -2.02, "lower_mark_eV": -5.3, "upper_mark_eV": -0.4}, "W 5d": {"electrons_per_atom": 4.9, "centre_eV": -3.26, "lower_mark_eV": -6.3, "upper_mark_eV": -0.7}, "Ir 5d": {"electrons_per_atom": 7.8, "centre_eV": -3.67, "lower_mark_eV": -6.1, "upper_mark_eV": -1.2}}, "states_at_the_fermi_level_per_eV_per_atom": 0.51, "mean_states_per_eV_per_atom_in_ranges_from_the_fermi_level": {"−1.5 to 0 eV": 0.87, "−0.3 to 0 eV": 0.58, "0 to 0.3 eV": 0.44, "0 to 1.5 eV": 0.66}, "shares_at_the_fermi_level_percent": {"W 5d": 44, "Ir 5d": 31, "V 3d": 16, "the rest": 9}, "states_at_the_fermi_level_per_eV_per_atom_of_its_element": {"V 3d": 0.96, "W 5d": 0.54, "Ir 5d": 0.31}}, "ground_state": {"method": "r²SCAN", "program": "our DFT code", "energy_above_hull_meV_per_atom": 14, "magnetic_order": "none"}, "notes_on_the_results": {"notes": ["Within 1.5 eV of the Fermi level the density of states, per eV and atom and averaged over about 0.1 eV, is highest (1.17) at the lower end of that range. Within 1.5 eV of the Fermi level it is lowest (0.37) at +0.35 eV."]}, "run_times": {"this_property": ["Our DFT code, r²SCAN single point with density of states (12 atoms, 10×10×10 k-mesh, 19×19×19 k-mesh for the density of states): 2.5 min on 16 vCPUs (Intel Xeon)."]}}